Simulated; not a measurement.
{"formula": "Cs3PaSe8", "space_group": "I-42m", "property": "orbital make-up of the electronic states", "method": {"name": "r²SCAN+rVV10, with Löwdin's projections of the states", "program": "our DFT code", "known_error": "In our tests on 61 crystals, our DFT code and VASP agreed within 0.05 eV on a centre and 1 point on a share nine times in ten, but another choice of orbitals often changes a share by 10 to 60% of itself, and typically moves a centre by 0.1 eV, or by 0.3 for an early metal's d and 0.7 for a metal's p."}, "notes": ["Our DFT code projects the states on free atoms' orbitals, made orthogonal by Löwdin's method, and our own script averages over energy, so counts and shares are approximate.", "A shell's centre is the mean energy of the middle 80% of its filled states, over all its element's atoms, and its marks are the means around their 10% and 90% points. Its count includes its share of the bonds, so a formally empty shell has one too.", "Energies are from the valence-band top, and states are counted down to −12 eV, or −17 for Cs 5p, Pa 6d and Se 4p. A shell may have gaps between its marks, so its centre is a mean and needn't be a level. Weight in a distant band can pull a mark far out, and the centre too.", "In reality the 5f states of Pa are much changed by spin–orbit coupling and by correlation, which are left out, so their figures are only a rough guide.", "The shares of the highest filled and the lowest empty state are means over any states that are degenerate with them. Those within 0.3 eV can differ, since a flatter band nearby can outweigh that state.", "The rest of the states lies in shells that aren't named, such as most elements' outer s, or in no orbital, as between the atoms. Most metals' empty p shells aren't projected on, so their neighbours' counts and shares take in part of that weight.", "The empty d shell of Cs isn't projected on, so the other atoms' shares take in part of that weight.", "The d shell of Pa is wide enough to take in part of the neighbours' states, so its weight in the filled states can be too high.", "These states are calculated without spin–orbit coupling, which would split Cs 5p and Se 4p.", "The remaining notes are on the crystal's structure and ground state.", "Few compounds of Pa have been made, so a missing competing phase is likelier than usual.", "The gap in r²SCAN+rVV10 is typically 20 to 30% too narrow, by our tests.", "With spin–orbit coupling a gap in r²SCAN+rVV10 is usually too narrow, so it needn't be nearer the real one than the gap without."], "values": {"filled_shells": {"Cs 5p": {"electrons_per_atom": 6.0, "centre_eV": -8.25, "lower_mark_eV": -8.6, "upper_mark_eV": -8.0}, "Pa 6d": {"electrons_per_atom": 2.8, "centre_eV": null, "lower_mark_eV": null, "upper_mark_eV": -1.3}, "Pa 5f": {"electrons_per_atom": 1.7, "centre_eV": -1.38, "lower_mark_eV": -3.7, "upper_mark_eV": -0.5}, "Se 4p": {"electrons_per_atom": 4.4, "centre_eV": -2.39, "lower_mark_eV": -4.8, "upper_mark_eV": -0.5}}, "shares_within_0.3_eV_of_the_valence_band_top_percent": {"Se 4p": 95, "Pa 5f": 2, "Pa 6d": 1, "the rest": 2}, "shares_within_0.3_eV_of_the_conduction_band_bottom_percent": {"Pa 5f": 80, "Se 4p": 16, "Pa 6d": 1, "the rest": 3}, "shares_of_the_highest_filled_state_percent": {"Se 4p": 97, "Pa 5f": 2, "the rest": 1}, "shares_of_the_lowest_empty_state_percent": {"Pa 5f": 86, "Se 4p": 8, "the rest": 6}}, "structure": {"cell": {"a": 9.179, "c": 10.12}, "sites": [["Cs", "2a", 0, 0, 0], ["Cs", "4d", 0, 0.5, 0.25], ["Pa", "2b", 0, 0, 0.5], ["Se", "8i", 0.1391, 0.1391, 0.2864], ["Se", "8i", 0.2211, 0.2211, 0.4958]], "relaxed_in": "r²SCAN+rVV10", "starting_structure": "a calculated one from the Alexandria database"}, "ground_state": {"method": "r²SCAN+rVV10", "program": "our DFT code", "energy_above_hull_meV_per_atom": 0, "magnetic_order": "none"}, "notes_on_the_results": {"notes": ["Part of Pa 6d lies far down, among the s bands, which pull its lower mark down to −12.9 eV, and can pull its centre too, which comes out at −4.31 eV, so neither is given as a value.", "The highest energy at which Cs 5p holds most of the states is −7.97 eV, and the next band begins 3.20 eV above that."]}, "run_times": {"this_property": ["Our DFT code, r²SCAN+rVV10 single point with density of states (12 atoms, 4×4×4 k-mesh, 9×9×9 k-mesh for the density of states): 77 s on 16 vCPUs (Intel Xeon)."]}}